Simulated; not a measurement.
{"fragment": "SiH2Cl", "formula": "SiH2Cl", "covered_by": "Ni*, 18 in the cell, or 15.6 a nm²", "face": "NiSi₂(111)", "about": "Part of a network of reactions for the thermal atomic layer deposition of NiSi2 on itself. The slab was cut from the crystal at rev-vdW-DF2's lattice (a = 5.437 Å), and is 10.9 Å thick, with its lowest 50% of atoms held and Si outermost. In rev-vdW-DF2 it had the lowest surface energy of 18 endings of 9 low-index faces that aren't polar, each in its smallest cell, at chemical potentials midway between those of the film's equilibria with its two neighbouring solids. In rev-vdW-DF2's tests of this slab with Cl, CO and an adatom, a finer k-mesh than the energies' moved an energy of adsorption by up to 0.02 eV (2.5%), a wider cell (where the site was the same) by 0.009 eV (1.1%), and more held layers by 0.01 eV (1.2%), where the percentages are of those energies' mean size.", "method": "Plane-wave PAW DFT in our DFT code. rev-vdW-DF2 made the structures and vibrations, from starts that learned potentials proposed, and r²SCAN+rVV10, optB88-vdW and RPBE are single points on those structures. optB88-vdW is close kin to rev-vdW-DF2, so their agreement shows little. RPBE has no dispersion, so it binds large fragments too weakly, to the slab and to each other. A star marks what is adsorbed. Energies are electronic, with no zero-point energy unless they say so. PET-MAD ran with D3 dispersion. The slab is Ni36Si72, with its lowest 54 atoms held, in a cell of 1.15 nm² by 27.5 Å, with a dipole correction. Its k-mesh is 2×2 shifted for structures and 3×3 shifted for energies, which are extrapolated from a Gaussian smearing of 0.2 eV. Each energy had a search for lower electronic states. rev-vdW-DF2's also tested for a magnet, and the other methods have spin only where it found one. But r²SCAN+rVV10, which favours magnets, was tried with spin on this layer in any case. In a bond or a structure the slab's atoms are marked (s) and the layer's (l), and z is from the slab's highest atom under the layer alone. Atoms count as bonded within 1.22 times the sum of their covalent radii plus 0.1 Å, and hollows of different stacking aren't told apart. Wavenumbers are with the slab held still, so by the reduced mass the stretch of a bond to one of its atoms is too low, by up to about half where that atom is much the lighter. The layer is held still too, so the stretch of a heavy atom's bond to one of its light atoms can be several times too low. The layer serves as the surface. Its atoms stay near their places in the lowest arrangement found in which all touch the slab, and none of the slab's moves by over about 1.8 Å. Each energy is taken against that layer alone. Whatever the equation names is added to the whole layer. Whether such a layer would form, or last at a process's temperature, isn't tested here.", "the_layer_alone_in_rev-vdW-DF2": {"copies_by_their_bonds": {"Ni to 3 Ni and 4 Si": 9, "Ni to 1 Ni and 3 Si": 9}, "contacts_of_bonding_length_between_copies": {"Ni–Ni": 27}, "it_rebuilds_the_face": "It moves atoms of the slab by up to about 1.4 Å."}, "known_errors": ["Against 9 binding energies of H, O and small molecules on Ru, Rh and Ir, derived from measurements, the mean absolute error was 0.33 eV (29% of the mean size) in rev-vdW-DF2, 0.49 (43%) in r²SCAN+rVV10, 0.33 (29%) in optB88-vdW and 0.29 (25%) in RPBE. In rev-vdW-DF2, all of them were too strong. RPBE's error is mostly that of NH₃ and two alkanes, which it binds too weakly or not at all. In rev-vdW-DF2, 7 differences between them of over 0.2 eV (0.61 on average) were 25% off, and 100% had the right sign. So rev-vdW-DF2 missed our pass mark (0.2 eV and 25%, with differences under 50% off and 85% right in sign). Trends between faces are barely tested. No measured case had a halogen, a precursor or a large ligand, or was on Mo or a compound.", "That check is of clean faces. Among spectators only two values were checked, water's binding among O on Ru and CO's barrier to burning among O on Rh (with 0.44 of a layer, against the measured 0.5), and the mean absolute error was 0.18 eV (20% of the mean size) in rev-vdW-DF2, 0.33 (37%) in r²SCAN+rVV10, 0.18 (21%) in optB88-vdW and 0.27 (30%) in RPBE. These are too few for a pass.", "A lower arrangement may exist. A fragment that is no step's reactant has seldom had such a start.", "Of 161 random states and tops on covered faces, a search twice as long from another seed found one lower by over 0.1 eV for 29 (18%), by 1.12 eV at most, and only a higher one for 25. It found one for 1 of the 2 that had none.", "In 14 random cases with no spin in the narrower cells, VASP's r²SCAN+rVV10 gave the saddles' heights over their two ends within 0.008 eV of this program's on average (1.0% of their mean size), and 0.04 eV at worst."], "search": "The learned potential PET-MAD relaxed 40 starts, and then 16 changes to the lowest. Another learned potential relaxed the lowest again, with more starts. DFT relaxed 2 of the proposed structures.", "reaction": "SiH4(g) + HCl(g) → SiH2Cl* + 1.5 H2(g)", "its_energy_eV": {"covered": {"rev-vdW-DF2": -2.61, "r²SCAN+rVV10": -3.09, "optB88-vdW": -2.34, "RPBE": -1.75, "range": "1.34 eV, 55% of their mean size (0.75 eV without RPBE)", "signs": "agree"}, "clean": {"rev-vdW-DF2": -1.52, "r²SCAN+rVV10": -1.64, "optB88-vdW": -1.58, "RPBE": -0.96}}, "rise_from_the_clean_face_eV": {"rev-vdW-DF2": -1.1, "r²SCAN+rVV10": -1.45, "optB88-vdW": -0.76, "RPBE": -0.79, "range": "0.69 eV, 67% of their mean size (0.69 eV without RPBE)", "signs": "agree"}, "in_rev-vdW-DF2": {"bonded": "Si to 4 Ni and 1 Si; H to 1 Ni (×2); Cl to 1 Ni", "bonded_on_the_clean_face": "Si to 1 Si", "bonds_to_the_slab_Å": {"Si1–Ni(l)": [2.29, 2.29, 2.29, 2.51], "Si1–Si(s)": [2.89], "H2–Ni(l)": [1.67], "H3–Ni(l)": [1.67], "Cl4–Ni(l)": [2.38]}, "own_bonds_Å": {"Si1–H2": 1.63, "Si1–H3": 1.63, "Si1–Cl4": 2.16}, "bader_charge_e": 0.02, "bader_charges_e": {"Si1": 1.76, "H2": -0.53, "H3": -0.53, "Cl4": -0.68}, "work_function_eV": {"the_layer_alone": 4.96, "with_it": 4.85}, "wavenumbers_cm-1": "80 106 154 247 269 438 506 570 1042 1142 1505 1521", "structure_Å": "Si1 0.00 0.00 1.61; H2 0.06 1.51 2.20; H3 1.34 -0.71 2.20; Cl4 -1.48 -0.86 2.92; Si(s) 1.83 1.05 -0.36; Ni(l) -0.15 -0.09 -0.67; Ni(l) -2.00 -1.15 0.62; Ni(l) 1.73 -1.14 0.64; Ni(l) -0.12 2.07 0.64"}, "run_times": ["a search for a fragment's layers with the learned potential PET-MAD (135 atoms): 3,081 s on 16 vCPUs (AMD EPYC).", "anneals by molecular dynamics, and relaxations with a learned potential, and not DFT (126 atoms): 50 s on one shared H100.", "relaxations with a learned potential, and not DFT, 2 runs (126 to 130 atoms): 1 to 18 s each on one shared H100.", "rev-vdW-DF2 relaxation of a slab in our DFT code, 5 runs (126 to 130 atoms): 74 to 209 s each on 16 vCPUs (AMD EPYC).", "rev-vdW-DF2 single point on a slab in our DFT code, with a search for lower electronic states, 3 runs (126 to 130 atoms): 46 to 1,248 s each on 16 vCPUs (AMD EPYC, Intel Xeon).", "a search for a fragment's poses with the learned potential PET-MAD (130 atoms): 221 s on 16 vCPUs (AMD EPYC).", "r²SCAN+rVV10 single point on a slab in our DFT code, with a search for lower electronic states, 2 runs (126 to 130 atoms): 170 to 280 s each on 16 vCPUs (AMD EPYC).", "optB88-vdW single point on a slab in our DFT code, with a search for lower electronic states, 2 runs (126 to 130 atoms): 75 to 78 s each on 16 vCPUs (AMD EPYC).", "RPBE single point on a slab in our DFT code, with a search for lower electronic states, 2 runs (126 to 130 atoms): 46 to 69 s each on 16 vCPUs (AMD EPYC).", "r²SCAN+rVV10 single point on a slab in our DFT code, with a search for lower electronic states, 2 runs (126 to 130 atoms): 407 to 744 s each on 32 vCPUs (AMD EPYC, Intel Xeon).", "rev-vdW-DF2 force constants of an adsorbate by finite differences in our DFT code (130 atoms): 357 s on 16 vCPUs (AMD EPYC)."]}